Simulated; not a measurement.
{"formula": "YSc5Al3", "space_group": "P6_3/mcm", "property": "magnetic ground state among collinear orders", "method": {"name": "r²SCAN", "program": "dft", "known_error": "On metals with no moment on V to Ni or in an f shell in our tests, it told rightly whether a magnet has a net moment or is an antiferromagnet in 4 of 7, gave moments to 7 of 18 that have no magnetic order, and made weak magnets' moments several times too large. Its competing phases and elements may have used any of our builds. Put on one zero, their energies agreed within 0.13 meV per atom in nine of ten, but about one magnetic run in fifty ended in another state."}, "notes": ["The moments are spins alone, and a site's is that within a sphere whose radius is about 0.4 of its atom's shortest bond.", "A label such as Sc1 counts that element's sites, in the structure's order.", "The polarisation is averaged over about 0.1 eV."], "caution": "Some of these results are doubtful; see the notes after them.", "structure": {"cell": {"a": 8.566, "c": 6.29}, "sites": [["Y", "2b", 0, 0, 0], ["Sc", "4d", "1/3", "2/3", 0], ["Sc", "6g", 0.3393, 0, 0.25], ["Al", "6g", 0.6659, 0, 0.25]], "relaxed_in": "r²SCAN", "starting_structure": "a calculated one from the Alexandria database"}, "values": {"magnetic_order": "ferromagnetic", "kind_of_order_is_decided_in_this_method": false, "net_moment_μB_per_formula_unit": 2.1, "magnetisation_T": 0.12, "site_moments_μB": {"Y": 0.19, "Sc1": 0.3, "Sc2": 0.17, "Al": -0.03}, "spin_polarisation_at_fermi_level_percent": 44, "list_of_orders": [{"order": "parallel spins", "energy_meV_per_magnetic_atom": 0}, {"order": "no moments", "energy_meV_per_magnetic_atom": 4.6}]}, "ground_state": {"method": "r²SCAN", "program": "dft", "energy_above_hull_meV_per_atom": 21}, "notes_on_the_results": {"notes": ["By their coarse meshes of k-points, the list's energies can be several meV off.", "The magnetic order is undecided, since the lowest states are too close to rank with confidence. One of them has no moments, and the values are for another. DFT often gives a metal weak moments that the real one lacks, so this one's may not be real.", "This is the lowest state found from seven collinear starts. The list's distances and energies, per Y or Sc atom, are from rougher runs with fewer k-points, on the structure relaxed from parallel spins. With the full k-points, and relaxed only where that promised a gain, the best other state lies 3.4 meV per Y or Sc atom higher."]}}